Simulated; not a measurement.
{"formula": "Rb2HgZn2Cl6", "space_group": "P-1", "property": "relaxed structure and formation energy", "method": {"name": "r²SCAN+rVV10", "program": "dft"}, "notes": ["The values with spin–orbit coupling rest on a further run, with no atom moved. All the others leave it out.", "The hull is built from a list of measured and predicted phases of these elements, in the same method. Most of those were relaxed by a learned potential and then loosely by DFT, which in a few left the potential's cell as it was.", "A label such as Cl1 counts that element's sites, in the structure's order.", "The formation energy is relative to bcc Rb, solid Hg, hcp Zn and Cl₂ molecules.", "Our list of phases has no other structure of this formula, so none was compared.", "The gap of a halide in r²SCAN+rVV10 is typically 25 to 35% too narrow, by our tests."], "caution": "Some of these results are doubtful; see the notes after them.", "structure": {"cell": {"a": 5.664, "b": 7.028, "c": 10.316, "alpha": 68.29, "beta": 61.62, "gamma": 89.24}, "sites": [["Rb", "2i", -0.0204, 0.2425, 0.2516], ["Hg", "1a", 0, 0, 0], ["Zn", "2i", 0.4613, 0.6488, 0.3474], ["Cl", "2i", 0.3818, 0.9589, 0.3474], ["Cl", "2i", 0.4494, 0.4608, 0.8441], ["Cl", "2i", 0.1642, 0.3853, 0.6047]], "relaxed_in": "r²SCAN+rVV10", "before_relaxation": {"source": "a calculated one from the Alexandria database", "space_group": "P-1", "cell": {"a": 6.99, "b": 8.516, "c": 8.903, "alpha": 73.3, "beta": 70.68, "gamma": 73.57}, "sites": [["Rb", "2i", 0.0556, 0.2899, 0.284], ["Hg", "1a", 0, 0, 0], ["Zn", "2i", 0.4946, 0.6522, 0.3345], ["Cl", "2i", 0.2692, 0.8898, 0.3716], ["Cl", "2i", 0.2895, 0.412, 0.8963], ["Cl", "2i", 0.3036, 0.4328, 0.4731]]}}, "values": {"formation_energy_eV_per_atom": -1.599, "energy_above_hull_meV_per_atom": 56, "cohesive_energy_eV_per_atom": 2.84, "band_gap_eV": 4.4, "gap_is_direct": false, "least_direct_gap_eV": 4.42, "density_g_per_cm3": 3.61, "volume_Å3_per_atom": 29.91, "magnetic_order": "none", "formation_energy_with_spin_orbit_eV_per_atom": -1.591, "band_gap_with_spin_orbit_eV": 4.34, "least_direct_gap_with_spin_orbit_eV": 4.34, "dimensions_of_bonding": 3, "is_polar": false, "nearest_neighbours_Å": {"Zn–Cl": 2.22, "Rb–Cl": 3.27, "Hg–Zn": 3.39}, "neighbours": {"Rb": "8 Cl (7 at 3.27 to 3.46 and 1 at 4.05 Å), 1 Hg at 3.56 Å and 2 Zn at 4.05 and 4.11 Å [2 more Cl at 4.66 to 4.71 Å]", "Hg": "2 Zn at 3.39 Å and 2 Rb at 3.56 Å", "Zn": "4 Cl (2 at 2.22, 1 at 2.35 and 1 at 2.39 Å), 1 Zn at 3.30 Å and 1 Hg at 3.39 Å [ZnCl₄, with angles of 92 to 128°]", "Cl1": "1 Zn at 2.22 Å and 3 Rb (1 at 3.27, 1 at 3.32 and 1 at 3.46 Å)", "Cl2": "1 Zn at 2.22 Å and 3 Rb (1 at 3.38 and 2 at 3.44 Å)", "Cl3": "2 Zn at 2.35 and 2.39 Å (88° apart) and 2 Rb at 3.37 and 4.05 Å"}, "lowest_mixture_of_other_formulas": [{"formula": "Rb2ZnCl4", "space_group": "Pnma", "share_of_atoms": 0.636, "formation_energy_eV_per_atom": -1.991, "structure_is_from": "the Materials Project"}, {"formula": "ZnCl2", "space_group": "P4_2/nmc", "share_of_atoms": 0.273, "formation_energy_eV_per_atom": -1.424, "structure_is_from": "the Materials Project"}, {"formula": "Hg", "share_of_atoms": 0.091}], "energy_above_that_mixture_meV_per_atom": 56}, "notes_on_the_results": {"notes": ["DFT reaches this structure both by itself and after a learned potential has taken the relaxation's first steps. No distortion of lower symmetry was looked for, except any that an order of spins or orbitals brings, so the crystal may be unstable against one.", "The crystal's relaxation moved far from the starting structure.", "Through its 4 Cl, Zn shares an edge with 1 Zn. That count leaves out Rb and Hg.", "No moments survive from a start with parallel spins.", "The band gap is indirect, from the zone-boundary point k = (0, 0, 0.5) to a point near k = (0.02, 0.11, −0.25). At their nearest, the two edges' k-points lie 0.17 Å⁻¹ apart. The least direct gap lies at the zone-boundary point k = (0, 0, 0.5). Here k is in the reciprocal axes of the conventional cell."], "on_the_method": {"known_error": "On compounds with a large volume per atom in our tests, it missed measured formation enthalpies by 0.06 eV per atom and volumes by 1.7% on average. Its competing phases and elements may have used any of our builds. Put on one zero, their energies agreed within 0.13 meV per atom in nine of ten, but about one magnetic run in fifty ended in another state."}}, "run_times": {"relaxation_and_ground_state": ["The learned potential PET-MAD, first guess at the structure, which DFT may not use (11 atoms): 16 s on 4 vCPUs (AMD EPYC).", "r²SCAN+rVV10 single point, 3 runs (11 atoms): from 10 s (36 k-points, spin-polarised) to 19 s (144 k-points) on 16 vCPUs (Intel Xeon), summing to 41 s.", "r²SCAN+rVV10 single point (11 atoms, 24 k-points): 11 s on 4 vCPUs (Intel Xeon).", "r²SCAN+rVV10 relaxation, 4 runs (11 atoms): from 4 s (36 k-points, 2 steps) to 26 s (36 k-points, 13 steps) on 16 vCPUs (Intel Xeon), summing to 61 s.", "r²SCAN+rVV10 single point with band energies, 2 runs (11 atoms, 36 k-points): 7 s (bands at 23 k-points) and 15 s (bands at 100 k-points) on 16 vCPUs (Intel Xeon).", "r²SCAN+rVV10 single point with band energies (11 atoms, 36 k-points, bands at 15 k-points): 19 s on 4 vCPUs (Intel Xeon).", "r²SCAN+rVV10+SOC single point with band energies (11 atoms, 24 k-points, bands at 14 k-points): 18 s on 16 vCPUs (Intel Xeon).", "Together these used 41 vCPU-minutes."]}}